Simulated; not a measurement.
{"formula": "MnNi14Al", "space_group": "P4/mmm", "property": "plasma frequency and Fermi velocity", "method": {"name": "r²SCAN", "program": "The DFT code and BoltzTraP2 26.3.1", "known_error": "In our tests on 28 metals, its plasma frequencies missed the measured ones by 13% in the median and were mostly too high, most of all in the magnets Fe and FeSn, at 1.7 and 2.6 times the measured."}, "notes": ["BoltzTraP2 interpolated the bands from 1869 irreducible k-points. The sums over the Fermi surface are at 300 K, without spin–orbit coupling. The plasma frequency is Drude's, unscreened. All electrons are taken to have one mean free path λ, which isn't calculated. Correlations that make electrons heavier are left out.", "These are the figures of the magnetic order that is given, and can change much with that order.", "The remaining notes are on the crystal's structure and ground state.", "r²SCAN can give a metal moments that are too large, or that the real one lacks, and can choose the wrong order."], "structure": {"cell": {"a": 4.96, "c": 7.032}, "sites": [["Mn", "1a", 0, 0, 0], ["Ni", "1b", 0, 0, 0.5], ["Ni", "1d", 0.5, 0.5, 0.5], ["Ni", "2e", 0, 0.5, 0.5], ["Ni", "2f", 0, 0.5, 0], ["Ni", "8r", 0.2506, 0.2506, 0.2555], ["Al", "1c", 0.5, 0.5, 0]], "relaxed_in": "r²SCAN", "starting_structure": "a calculated one from the Alexandria database"}, "values": {"plasma_frequency_eV": 5.07, "rms_fermi_velocity_1e5_m_per_s": 2.96, "resistivity_times_mean_free_path_1e-16_ohm_m2": 8.75, "lowest_plasma_frequency_eV": 4.91, "highest_plasma_frequency_eV": 5.14, "resistivity_times_mean_free_path_along_best_axis_1e-16_ohm_m2": 8.24, "resistivity_times_mean_free_path_along_worst_axis_1e-16_ohm_m2": 10.0, "spin_polarisation_of_current_percent": 68}, "ground_state": {"method": "r²SCAN", "program": "dft", "energy_above_hull_meV_per_atom": 23, "magnetic_order": "ferromagnetic"}, "notes_on_the_results": {"notes": ["The plasma frequency is 5.14 eV in the ab plane and 4.91 along c, with a root mean square of 5.07.", "The resistivity times λ is 8.24 × 10⁻¹⁶ Ω m² in the ab plane and 10.0 along c, with a harmonic mean of 8.75.", "The mean plasma frequency is 4.65 eV for the majority spin and 2.02 eV for the minority spin, which add in squares. In these sums the two spins have 0.17 and 1.04 states per eV and atom, with root-mean-square velocities of 7.24 and 1.27 × 10⁵ m/s. With one relaxation time, the current's spin polarisation is 68%, in favour of the majority spin."]}, "run_times": {"this_property": ["r²SCAN single point with band energies, 23 runs (16 atoms, 1,210 k-points, spin-polarised): from 42 s (bands at 126 k-points) to 83 s (bands at 160 k-points) on 16 vCPUs, summing to 21 min.", "BoltzTraP2, band interpolation and Boltzmann transport, 5 runs (16 atoms): from 15 s (26 bands, 60 irreducible k-points) to 55 s (29 bands, 1,869 irreducible k-points) on 4 vCPUs (Intel Xeon), summing to 2.5 min.", "Together these used 5.9 vCPU-hours."]}}